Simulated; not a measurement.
{"material": "P-62m Pd₂Si(0001) on I4/mmm WSi₂(101)", "family": "joints between two conductors", "design": {"substrate": "WSi2", "film": "Pd2Si", "fit": 1}, "method": "One abrupt interface between two stoichiometric slabs in vacuum, at 0 K, with the film strained to the substrate. Indices are on the axes of each space group's standard setting. Each crystal was relaxed beforehand in r²SCAN+rVV10 in VASP. The learned potential PET-MAD ranked its faces and endings, and with D3 chose the arrangement, and but for magnetic metals and some other magnets set the film's thinning and inner displacements and each slab's far face, which DFT holds as they are. r²SCAN+rVV10 in our DFT code (PAW, 480 eV, dipole correction) relaxed up to 6 Å on each side of the interface, and the same atoms of each slab alone, for up to three pairs of endings. The values are those of the pair with the highest work of separation less the cost of its two cuts, which is the potential's less what the bare slabs gain in DFT.", "check_against_measurements": {"summary": "The works were compared with published values for 30 pairs. The 6 pairs of solid elements, whose values rest on estimated surface energies, were 0.27 J/m² off (root mean square), but the 24 of a metal on a carbide, nitride or boride, mostly measured as liquid drops and then raised by 28% (the median by which the solid metals' calculated surface energies exceed their liquids' measured surface tensions), were 1.3 J/m² too high on average, and their differences hardly beat predicting none (1.15 against 1.26 J/m²). The work functions of 41 faces, nearly all of elements, were 0.31 eV off, and 0.11 eV too low on average. Works between other compounds, and the distance, are unchecked. About a fifth of the library was added after this comparison: most of its magnets, ordered alloys and semimetals, every crystal of over 24 atoms, and those with Pr, Nd or a noble gas.", "properties": {"work of separation": {"bar": "missed, with an error in a change of 1.18 J/m², against a bar of 0.45 and 1.44 for predicting no change", "least_change_taken_as_resolved": "1.45 J/m²"}, "contact potential": {"bar": "missed, with an error in a change of 0.41 eV, against a bar of 0.30 and 0.82 for predicting no change", "least_change_taken_as_resolved": "0.45 eV"}}}, "warnings": ["Nothing tests how far the two crystals would react in time, or whether this interface could be grown. Other faces, endings or oxygen contents can give very different values."], "caution": "Some of these results are doubtful; see the notes after them.", "substrate": {"formula": "WSi2", "space_group": "I4/mmm", "lattice_lengths_A": [3.204, 3.204, 7.795], "face": "(101)", "cells_in_the_ending": 1, "outer_planes_before_relaxing": "Si, W at 1.0 Å, Si at 2.0 Å, Si at 3.0 Å", "on_the_relaxed_bare_face": "each element's outermost atom lies at a depth of 0.0 Å for Si and 1.0 Å for W", "bare_work_function_eV": 5.19}, "film": {"formula": "Pd2Si", "space_group": "P-62m", "lattice_lengths_A": [6.466, 6.466, 3.492], "face": "(0001)", "cells_in_the_ending": 1, "outer_planes_before_relaxing": "Pd₃Si, Pd₃Si₂ at 1.7 Å", "on_the_relaxed_bare_face": "each element's outermost atom lies at a depth of 0.0 Å for Si and 0.1 Å for Pd", "note": "The lattice lengths are the unstrained crystal's, and the bare levels the strained film's.", "bare_work_function_eV": 4.66}, "fit": "3 cells of Pd₂Si(0001) on 8 of WSi₂(101), with [1-210] along [010], in 108.0 Å² and 204 atoms; the film is strained by +0.3% and −0.9% in the plane and +0.6% along its normal", "values": {"work_of_separation_J_per_m2": 3.08, "shortest_distance_across_A": 2.28, "contact_potential_eV": -0.52}, "standard_errors": {}, "definitions": {"work_of_separation_J_per_m2": "The energy to part the interface into two relaxed slabs, with the film still strained.", "shortest_distance_across_A": "The shortest distance between an atom of the substrate and one of the film.", "contact_potential_eV": "The film's work function less the substrate's, on the bare faces that join."}, "search": ["the learned potential PET-MAD, with D3's dispersion, relaxed 32 placings of 2 pairs of endings, and has a work of separation of 3.49 J/m² for this one", "WSi₂ ends, before relaxing and in one cell of its face, in Si, W at 1.0 Å, Si at 2.0 Å, Si at 3.0 Å", "Pd₂Si ends, before relaxing and in one cell of its face, in Pd₃Si, Pd₃Si₂ at 1.7 Å"], "other_endings": ["in the same DFT with Pd₂Si ending in Pd₃Si₂, Pd₃Si at 1.7 Å, which ranks 0.21 J/m² behind: contact potential −0.65 eV and work of separation 2.86 J/m², with a bare work function of 4.54 eV for Pd₂Si and Pd–Si nearest across (its joined cell's furthest atom, of Si, moved 0.41 Å)"], "bonding": "shortest distance across 2.28 Å (Pd–Si, the film's atom first); contacts within 1.17 times their covalent radii and 0.7 Å of both atoms' shortest: Pd–Si 13.9 per nm² at 2.28–2.84 Å, Si–Si 2.8 per nm² at 2.42–2.57 Å, Si–W 4.6 per nm² at 2.52–3.19 Å, Pd–W 9.3 per nm² at 2.79–3.06 Å", "structure": {"cell_A": [[-6.407, 0.0, 0.0], [-3.204, -16.855, 0.0], [0.0, 0.0, 38.4]], "symbols": "Si W Si Si W Si Si W Si Si W Si Si W Si Si W Si Si W Si Si W Si Si W Si Si W Si Si W Si Si W Si Si W Si Si W Si Si W Si Si W Si Si W Si Si W Si Si W Si Si W Si Si W Si Si W Si Si W Si Si W Si Si W Si Si W Si Si W Si Si W Si Si W Si Si W Si Si W Si Si W Si Pd Pd Pd Si Si Pd Pd Pd Si Pd Pd Pd Si Si Pd Pd Pd Si Pd Pd Pd Si Si Pd Pd Pd Si Pd Pd Pd Si Si Pd Pd Pd Si Pd Pd Pd Si Si Pd Pd Pd Si Pd Pd Pd Si Si Pd Pd Pd Si Pd Pd Pd Si Si Pd Pd Pd Si Pd Pd Pd Si Si Pd Pd Pd Si Pd Pd Pd Si Si Pd Pd Pd Si Pd Pd Pd Si Si Pd Pd Pd Si Pd Pd Pd Si Si Pd Pd Pd Si Pd Pd Pd Si Si Pd Pd Pd Si", "substrate_atoms": 96, "positions_from_the_learned_potential_A": [[-6.4, -9.59, 6.95], [-6.4, -12.03, 7.89], [-4.8, -10.24, 8.79], [-6.41, -8.43, 9.78], [-6.41, -10.85, 10.81], [-4.8, -9.05, 11.77], [-4.81, -11.45, 12.77], [-6.42, -9.65, 13.74], [-6.45, -12.06, 14.79], [-4.87, -10.28, 15.75], [-8.05, -12.72, 16.69], [-6.43, -10.09, 18.42], [-4.8, -5.37, 6.95], [-4.8, -7.81, 7.89], [-3.2, -6.03, 8.79], [-4.8, -4.22, 9.78], [-4.81, -6.63, 10.81], [-3.2, -4.84, 11.77], [-3.2, -7.23, 12.75], [-4.8, -5.43, 13.73], [-4.8, -7.85, 14.7], [-3.24, -6.04, 15.72], [-6.4, -8.42, 16.6], [-4.81, -6.76, 17.62], [-3.2, -1.16, 6.95], [-3.2, -3.6, 7.89], [-1.6, -1.81, 8.79], [-3.2, -0.0, 9.78], [-3.2, -2.42, 10.81], [-1.6, -0.62, 11.77], [-1.6, -3.02, 12.76], [-3.2, -1.23, 13.72], [-3.2, -3.65, 14.75], [-1.58, -1.85, 15.69], [-4.78, -4.21, 16.67], [-3.05, -2.39, 17.63], [-4.8, -13.8, 6.95], [-4.8, -16.24, 7.89], [-3.2, -14.46, 8.79], [-4.8, -12.65, 9.78], [-4.81, -15.06, 10.81], [-3.2, -13.26, 11.77], [-3.21, -15.66, 12.75], [-4.81, -13.86, 13.73], [-4.81, -16.28, 14.71], [-3.23, -14.46, 15.72], [-3.18, -0.05, 16.58], [-4.79, -15.11, 17.63], [-3.2, -9.59, 6.95], [-3.2, -12.03, 7.89], [-8.01, -10.24, 8.79], [-3.2, -8.43, 9.78], [-3.2, -10.85, 10.81], [-8.01, -9.05, 11.77], [-8.01, -11.45, 12.76], [-3.21, -9.65, 13.74], [-3.19, -12.05, 14.74], [-8.0, -10.28, 15.81], [-4.81, -12.69, 16.6], [-3.36, -10.87, 17.65], [-1.6, -5.37, 6.95], [-1.6, -7.81, 7.89], [-6.4, -6.03, 8.79], [-1.6, -4.22, 9.78], [-1.6, -6.63, 10.81], [-6.41, -4.84, 11.77], [-6.41, -7.23, 12.75], [-1.6, -5.43, 13.73], [-1.61, -7.85, 14.71], [-6.36, -6.0, 15.74], [-3.22, -8.47, 16.59], [-1.6, -6.68, 17.47], [-6.4, -1.16, 6.95], [-6.4, -3.6, 7.89], [-4.8, -1.81, 8.79], [-6.41, -0.0, 9.78], [-6.41, -2.42, 10.81], [-4.8, -0.62, 11.77], [-4.8, -3.02, 12.76], [-6.4, -1.22, 13.73], [-6.39, -3.64, 14.76], [-4.78, -1.83, 15.72], [-1.62, -4.26, 16.67], [-6.36, -2.45, 17.59], [-8.01, -13.8, 6.95], [-8.01, -16.24, 7.89], [-6.4, -14.46, 8.79], [-8.01, -12.65, 9.78], [-8.01, -15.06, 10.81], [-6.41, -13.26, 11.77], [-6.41, -15.66, 12.75], [-8.02, -13.86, 13.73], [-8.01, -16.28, 14.71], [-6.39, -14.47, 15.7], [-0.02, -0.05, 16.63], [-7.99, -15.2, 17.41], [-3.39, -7.0, 31.45], [-3.96, -11.07, 31.45], [-6.59, -9.53, 31.45], [-5.72, -7.32, 31.17], [-2.51, -9.2, 31.18], [-4.46, -8.88, 29.71], [-8.21, -11.07, 29.72], [-7.67, -7.64, 29.71], [-5.72, -11.07, 29.81], [-3.36, -6.93, 27.98], [-4.04, -11.07, 27.99], [-6.56, -9.59, 27.98], [-5.72, -7.33, 27.92], [-2.52, -9.2, 27.92], [-4.43, -8.86, 26.24], [-8.26, -11.07, 26.24], [-7.64, -7.66, 26.24], [-5.73, -11.07, 26.24], [-3.36, -6.94, 24.48], [-4.04, -11.07, 24.48], [-6.56, -9.59, 24.48], [-5.72, -7.33, 24.48], [-2.52, -9.2, 24.48], [-4.48, -8.78, 22.71], [-8.23, -11.02, 22.73], [-7.64, -7.67, 22.71], [-5.7, -11.01, 22.72], [-3.31, -6.91, 20.83], [-4.07, -11.02, 20.99], [-6.52, -9.56, 20.92], [-5.71, -7.31, 20.86], [-2.56, -9.2, 21.14], [-4.53, -8.81, 19.06], [-8.28, -11.28, 19.41], [-1.73, -8.42, 19.02], [-6.32, -12.52, 18.6], [-6.59, -1.38, 31.45], [-7.16, -5.45, 31.45], [-3.38, -3.91, 31.45], [-2.52, -1.71, 31.17], [-5.72, -3.58, 31.18], [-1.26, -3.26, 29.71], [-5.01, -5.45, 29.72], [-4.47, -2.02, 29.71], [-2.51, -5.45, 29.81], [-6.56, -1.31, 27.98], [-7.24, -5.45, 27.99], [-3.36, -3.97, 27.98], [-2.52, -1.71, 27.92], [-5.72, -3.58, 27.92], [-1.23, -3.24, 26.24], [-5.05, -5.45, 26.24], [-4.44, -2.05, 26.24], [-2.52, -5.45, 26.24], [-6.56, -1.32, 24.48], [-7.24, -5.45, 24.48], [-3.36, -3.97, 24.48], [-2.52, -1.71, 24.48], [-5.72, -3.58, 24.48], [-1.2, -3.28, 22.79], [-5.06, -5.59, 22.69], [-4.43, -2.0, 22.77], [-2.5, -5.54, 22.71], [-6.56, -1.3, 21.1], [-7.29, -5.5, 20.86], [-3.33, -3.95, 21.17], [-2.52, -1.67, 21.15], [-5.76, -3.62, 21.21], [-1.36, -3.08, 19.38], [-4.96, -5.19, 19.34], [-4.68, -2.28, 19.35], [-2.6, -5.08, 19.03], [-6.59, -12.61, 31.45], [-7.16, -16.69, 31.45], [-3.38, -15.15, 31.45], [-2.52, -12.94, 31.17], [-5.72, -14.82, 31.18], [-7.67, -14.5, 29.71], [-5.01, -16.69, 29.72], [-4.47, -13.26, 29.71], [-8.92, -16.69, 29.81], [-6.56, -12.55, 27.98], [-7.24, -16.69, 27.99], [-3.36, -15.21, 27.98], [-2.52, -12.95, 27.92], [-5.72, -14.81, 27.92], [-7.64, -14.48, 26.24], [-5.05, -16.69, 26.24], [-4.44, -13.28, 26.24], [-8.93, -16.69, 26.24], [-6.56, -12.56, 24.48], [-7.24, -16.69, 24.48], [-3.36, -15.2, 24.48], [-2.52, -12.95, 24.48], [-5.72, -14.82, 24.48], [-7.62, -14.53, 22.72], [-5.1, -16.66, 22.75], [-4.44, -13.32, 22.77], [-8.89, -16.67, 22.74], [-6.48, -12.56, 21.09], [-7.23, -16.7, 20.81], [-3.42, -15.33, 21.0], [-2.57, -12.94, 21.25], [-5.72, -14.83, 20.93], [-7.82, -14.24, 19.47], [-1.79, -0.19, 19.09], [-4.19, -13.35, 19.27], [-8.94, -16.81, 19.09]], "relaxed_positions_A": [[-6.4, -9.59, 6.95], [-6.4, -12.03, 7.89], [-4.8, -10.24, 8.79], [-6.41, -8.43, 9.78], [-6.41, -10.85, 10.81], [-4.8, -9.05, 11.77], [-4.81, -11.45, 12.77], [-6.42, -9.64, 13.75], [-6.45, -12.06, 14.79], [-4.83, -10.27, 15.71], [-8.03, -12.73, 16.76], [-6.27, -10.54, 17.94], [-4.8, -5.37, 6.95], [-4.8, -7.81, 7.89], [-3.2, -6.03, 8.79], [-4.8, -4.22, 9.78], [-4.81, -6.63, 10.81], [-3.2, -4.84, 11.77], [-3.2, -7.23, 12.75], [-4.8, -5.42, 13.74], [-4.8, -7.83, 14.71], [-3.23, -6.05, 15.74], [-6.39, -8.46, 16.61], [-4.82, -6.79, 17.64], [-3.2, -1.16, 6.95], [-3.2, -3.6, 7.89], [-1.6, -1.81, 8.79], [-3.2, -0.0, 9.78], [-3.2, -2.42, 10.81], [-1.6, -0.62, 11.77], [-1.6, -3.02, 12.77], [-3.2, -1.22, 13.74], [-3.19, -3.64, 14.77], [-1.59, -1.85, 15.71], [-4.75, -4.23, 16.74], [-3.04, -2.38, 17.68], [-4.8, -13.8, 6.95], [-4.8, -16.24, 7.89], [-3.2, -14.46, 8.79], [-4.8, -12.65, 9.78], [-4.81, -15.06, 10.81], [-3.2, -13.26, 11.77], [-3.21, -15.66, 12.76], [-4.81, -13.85, 13.75], [-4.81, -16.27, 14.72], [-3.24, -14.45, 15.77], [-3.17, -0.03, 16.59], [-4.77, -15.12, 17.66], [-3.2, -9.59, 6.95], [-3.2, -12.03, 7.89], [-8.01, -10.24, 8.79], [-3.2, -8.43, 9.78], [-3.2, -10.85, 10.81], [-8.01, -9.05, 11.77], [-8.01, -11.45, 12.77], [-3.2, -9.65, 13.75], [-3.2, -12.05, 14.77], [-8.02, -10.28, 15.8], [-4.84, -12.64, 16.66], [-3.35, -10.85, 17.73], [-1.6, -5.37, 6.95], [-1.6, -7.81, 7.89], [-6.4, -6.03, 8.79], [-1.6, -4.22, 9.78], [-1.6, -6.63, 10.81], [-6.41, -4.84, 11.77], [-6.41, -7.23, 12.76], [-1.59, -5.42, 13.75], [-1.6, -7.83, 14.72], [-6.36, -6.01, 15.78], [-3.22, -8.49, 16.61], [-1.6, -6.73, 17.53], [-6.4, -1.16, 6.95], [-6.4, -3.6, 7.89], [-4.8, -1.81, 8.79], [-6.41, -0.0, 9.78], [-6.41, -2.42, 10.81], [-4.8, -0.62, 11.77], [-4.8, -3.02, 12.77], [-6.4, -1.22, 13.75], [-6.38, -3.64, 14.78], [-4.77, -1.82, 15.74], [-1.63, -4.29, 16.7], [-6.35, -2.47, 17.62], [-8.01, -13.8, 6.95], [-8.01, -16.24, 7.89], [-6.4, -14.46, 8.79], [-8.01, -12.65, 9.78], [-8.01, -15.06, 10.81], [-6.41, -13.26, 11.77], [-6.41, -15.65, 12.76], [-8.02, -13.85, 13.76], [-8.01, -16.27, 14.73], [-6.39, -14.46, 15.74], [-0.04, -0.07, 16.66], [-8.01, -15.22, 17.45], [-3.4, -7.1, 31.51], [-3.97, -11.18, 31.51], [-6.6, -9.63, 31.51], [-5.73, -7.43, 31.23], [-2.52, -9.3, 31.24], [-4.47, -8.99, 29.77], [-8.22, -11.17, 29.78], [-7.68, -7.75, 29.77], [-5.72, -11.18, 29.87], [-3.37, -7.04, 28.04], [-4.04, -11.18, 28.05], [-6.57, -9.7, 28.04], [-5.73, -7.43, 27.98], [-2.53, -9.3, 27.98], [-4.44, -8.97, 26.3], [-8.26, -11.18, 26.3], [-7.65, -7.77, 26.3], [-5.73, -11.18, 26.3], [-3.36, -7.05, 24.54], [-4.05, -11.18, 24.54], [-6.57, -9.69, 24.54], [-5.73, -7.43, 24.54], [-2.53, -9.3, 24.54], [-4.47, -8.9, 22.74], [-8.22, -11.11, 22.76], [-7.67, -7.79, 22.75], [-5.67, -11.09, 22.75], [-3.34, -7.05, 20.82], [-4.03, -11.09, 20.95], [-6.52, -9.68, 20.97], [-5.73, -7.44, 20.9], [-2.52, -9.29, 21.14], [-4.67, -8.93, 19.02], [-8.14, -11.35, 19.36], [-1.68, -8.51, 19.01], [-6.26, -12.83, 18.73], [-6.6, -1.48, 31.51], [-7.17, -5.56, 31.51], [-3.39, -4.02, 31.51], [-2.52, -1.81, 31.23], [-5.73, -3.69, 31.24], [-1.27, -3.37, 29.77], [-5.01, -5.56, 29.78], [-4.48, -2.13, 29.77], [-2.52, -5.56, 29.87], [-6.57, -1.42, 28.04], [-7.25, -5.56, 28.05], [-3.37, -4.08, 28.04], [-2.53, -1.82, 27.98], [-5.73, -3.68, 27.98], [-1.24, -3.35, 26.3], [-5.06, -5.56, 26.3], [-4.44, -2.15, 26.3], [-2.53, -5.56, 26.3], [-6.57, -1.43, 24.54], [-7.25, -5.56, 24.54], [-3.37, -4.07, 24.54], [-2.53, -1.82, 24.54], [-5.73, -3.69, 24.54], [-1.21, -3.39, 22.85], [-5.08, -5.75, 22.72], [-4.44, -2.12, 22.83], [-2.52, -5.67, 22.75], [-6.58, -1.41, 21.14], [-7.32, -5.62, 20.92], [-3.35, -4.07, 21.21], [-2.52, -1.82, 21.18], [-5.77, -3.73, 21.28], [-1.31, -3.21, 19.41], [-5.05, -5.24, 19.37], [-4.7, -2.36, 19.39], [-2.71, -5.08, 19.03], [-6.6, -12.72, 31.51], [-7.17, -16.8, 31.51], [-3.39, -15.25, 31.51], [-2.52, -13.05, 31.23], [-5.73, -14.92, 31.24], [-7.67, -14.61, 29.77], [-5.01, -16.79, 29.78], [-4.48, -13.37, 29.77], [-8.93, -16.8, 29.87], [-6.57, -12.66, 28.04], [-7.25, -16.8, 28.05], [-3.37, -15.32, 28.04], [-2.53, -13.05, 27.98], [-5.73, -14.92, 27.98], [-7.65, -14.59, 26.3], [-5.06, -16.8, 26.3], [-4.44, -13.39, 26.3], [-8.94, -16.8, 26.3], [-6.57, -12.66, 24.54], [-7.25, -16.8, 24.54], [-3.37, -15.31, 24.54], [-2.53, -13.05, 24.54], [-5.73, -14.92, 24.54], [-7.68, -14.62, 22.77], [-5.08, -16.81, 22.83], [-4.37, -13.36, 22.81], [-8.92, -16.78, 22.79], [-6.45, -12.68, 21.15], [-7.24, -16.86, 20.92], [-3.47, -15.4, 21.02], [-2.54, -13.01, 21.23], [-5.75, -14.97, 21.19], [-7.74, -14.47, 19.59], [-1.85, -0.25, 19.12], [-3.99, -13.37, 19.22], [-8.99, -16.89, 19.15]], "largest_force_eV_per_A": 0.032}, "notes_on_the_results": {"warnings": ["The joined cell has rearranged, moving an atom of Si in Pd₂Si by 1.8 Å, and another search could end elsewhere."]}, "run_times": ["structure search with the learned potential PET-MAD and D3 (204 atoms): 412 s on 16 vCPUs (AMD EPYC).", "r²SCAN+rVV10 relaxation of a slab in our DFT code, 5 runs (96 to 204 atoms): 137 to 1,415 s each on 16 vCPUs (AMD EPYC).", "r²SCAN+rVV10 single point of a slab in our DFT code, 5 runs (96 to 204 atoms): 96 to 530 s each on 16 vCPUs (AMD EPYC)."]}